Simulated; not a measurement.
{"material": "amorphous Hf₆₆Ta₂₈Ti₆ oxide", "family": "amorphous high-κ oxides", "design": {"base": "Hf", "second": "Ti", "second_percent": 6, "third": "Ta", "third_percent": 28, "fourth": null, "fourth_percent": 0, "nitrogen": 0}, "nominal_atomic_percent": {"Hf": 21.02, "O": 68.15, "Ta": 8.92, "Ti": 1.91}, "method": "One cell of this glass, which learned potentials quenched from the melt and DFT then relaxed. One cell's values scatter about the glass's. Springs kept the hot anions from pairing. So fast a quench leaves more disorder than a real glass has, and the composition may really crystallise or unmix. VASP then calculated the cells in r²SCAN+rVV10 at one k-point, without spin. A cell counts as relaxed if no force is over 0.15 eV/Å. A learned potential proposes how the ions follow a strain or a field, and directions in which it slides are pinned. That can leave one cell's modulus a fifth too high. The moduli are Voigt's averages, an upper bound. Neighbours are counted within 1.32 times the cation's usual distance to its three nearest anions, and their means are over the cations. The mean bond length averages each kind of bond's median. The formation energy is from the elements' crystals and molecules, whose runs had their own cutoff and k-meshes, with no correction. The electrons' responses are plain r²SCAN's. The spectrum is of independent electrons on a finer mesh, with the empty bands raised by HSE06's shift. Tauc's line is fitted where α is 30,000 to 200,000 per cm, and no gap is given where it ends well below the cells' lowest transitions. The index is at 633 nm, from ε∞ in a finite field, with that spectrum's dispersion.", "check_against_measurements": {"summary": "Against measurements on dense films and bulk glasses of oxides and oxynitrides, this method's mean error, and its root-mean-square error in a change, were: density 1% low and 5% (45 cases); Young's modulus 18% low and 21% (29 cases); index 1% high and 3% (34 cases); dielectric constant κ 3% low and 37% (76 cases); Tauc gap 13% low and 23% (31 cases, and 1 with no value). Over amorphous materials of all sorts, they were 1% high and 2% for 50 bond lengths, and 1% high and 13% for 53 coordination numbers. No formation energy or thermal conductivity was compared.", "properties": {"density": {"bar": "met", "least_change_taken_as_resolved": "12%"}, "Young's modulus": {"bar": "missed, with an error in a change of 21% (23% among films), against a bar of 11% and 64% for predicting no change", "least_change_taken_as_resolved": "26%"}, "refractive index": {"bar": "missed, with an error in a change of 4.1% among films, against a bar of 3.5% and 19% for predicting no change", "least_change_taken_as_resolved": "7%"}, "dielectric constant κ": {"bar": "missed, with an error in a change of 37% (45% among films), against a bar of 15% and 90% for predicting no change", "least_change_taken_as_resolved": "57%"}, "Tauc gap": {"bar": "missed, with an error in a change of 23%, against a bar of 9% and 39% for predicting no change", "least_change_taken_as_resolved": "26%"}, "mean bond length": {"bar": "missed, with an error in a change of 2.7% among films, against a bar of 2% and 22% for predicting no change", "least_change_taken_as_resolved": "4%"}, "mean coordination number": {"bar": "missed, with an error in a change of 13% (15% among films), against a bar of 10% and 69% for predicting no change", "least_change_taken_as_resolved": "17%"}}}, "atoms_in_the_cell": {"Hf": 21, "O": 66, "Ta": 8, "Ti": 2}, "density_g_per_cm3": 8.848, "youngs_modulus_gpa": 155.471, "mean_coordination": 6.258, "mean_bond_length_angstrom": 2.07, "formation_energy_ev_per_atom": -3.51, "static_dielectric_constant": 19.558, "refractive_index": 2.14, "tauc_gap_ev": 4.853, "bulk_modulus_gpa": 127.985, "shear_modulus_gpa": 59.91, "electronic_dielectric_constant": 4.424, "hse06_gap_between_levels_at_gamma_ev": 4.769, "failures": [], "structure_from_the_learned_potential": {"cubic_cell_side_angstrom": 10.615, "positions_angstrom": {"Hf": [[3.306, 2.59, 6.377], [0.555, 6.759, 10.249], [2.504, 4.599, 9.295], [9.151, 5.264, 5.349], [6.04, 7.581, 6.546], [10.338, 10.439, 2.676], [8.289, 0.275, 8.435], [3.619, 5.544, 4.468], [4.462, 10.273, 8.772], [6.482, 5.969, 2.552], [5.707, 6.428, 9.759], [5.357, 0.222, 5.977], [3.05, 7.161, 1.53], [0.273, 2.512, 7.633], [0.232, 2.21, 0.272], [1.232, 2.67, 3.895], [2.879, 9.965, 4.002], [5.22, 2.55, 3.547], [9.944, 4.775, 2.287], [8.707, 4.173, 9.07], [2.948, 7.537, 7.087]], "O": [[6.927, 9.221, 5.79], [5.37, 2.43, 5.736], [7.102, 5.927, 5.741], [5.601, 9.577, 10.333], [10.275, 6.377, 1.342], [1.234, 2.12, 5.887], [6.889, 2.557, 2.403], [1.641, 8.309, 0.47], [3.562, 9.13, 2.152], [3.487, 0.787, 5.309], [4.543, 4.716, 9.408], [0.083, 8.506, 9.168], [4.429, 7.04, 5.503], [8.241, 9.064, 9.505], [0.783, 0.234, 0.805], [0.846, 0.911, 8.973], [7.664, 0.475, 10.454], [1.537, 0.762, 3.337], [4.312, 7.317, 0.064], [4.189, 0.983, 2.722], [7.008, 7.311, 0.701], [9.379, 6.111, 9.367], [9.17, 1.305, 6.678], [4.517, 6.449, 2.803], [6.448, 0.372, 7.833], [9.089, 3.723, 0.651], [4.044, 1.286, 7.757], [9.914, 1.78, 3.846], [4.694, 6.928, 8.023], [3.054, 2.975, 10.43], [8.722, 10.24, 4.024], [4.334, 3.586, 2.056], [1.863, 6.414, 8.523], [5.606, 4.57, 4.128], [3.236, 0.0, 10.457], [2.109, 3.482, 7.691], [7.042, 4.322, 7.838], [2.641, 9.205, 8.482], [6.946, 3.269, 10.057], [6.428, 10.05, 2.041], [9.557, 6.717, 6.707], [7.85, 3.302, 5.279], [9.136, 9.197, 1.559], [7.179, 7.214, 8.241], [4.657, 9.2, 7.053], [10.051, 6.739, 4.262], [9.672, 4.065, 7.191], [2.193, 8.731, 5.515], [7.017, 7.729, 3.404], [2.078, 6.35, 3.237], [8.213, 5.111, 3.224], [10.59, 4.251, 4.249], [9.123, 9.441, 7.264], [3.093, 3.437, 4.386], [5.978, 5.094, 0.783], [9.22, 2.103, 9.159], [0.986, 8.931, 3.326], [0.456, 3.777, 9.513], [0.813, 3.257, 1.915], [5.409, 1.564, 0.429], [6.657, 0.926, 4.459], [4.968, 9.591, 4.334], [9.369, 1.404, 1.444], [2.112, 5.667, 0.429], [4.354, 4.532, 6.462], [2.027, 6.215, 5.737]], "Ta": [[6.224, 4.214, 6.163], [7.545, 9.124, 0.647], [4.844, 3.41, 0.291], [7.682, 2.128, 0.772], [4.621, 10.475, 1.249], [1.415, 9.853, 9.854], [9.071, 7.79, 8.114], [8.491, 1.449, 4.946]], "Ti": [[6.865, 9.4, 3.915], [1.075, 7.368, 4.439]]}}, "structure_relaxed_by_dft": {"cubic_cell_side_angstrom": 10.601, "positions_angstrom": {"Hf": [[3.26, 2.584, 6.374], [0.5, 6.745, 10.222], [2.476, 4.616, 9.294], [9.094, 5.256, 5.364], [6.005, 7.569, 6.528], [10.365, 10.489, 2.642], [8.259, 0.335, 8.475], [3.606, 5.518, 4.449], [4.476, 10.285, 8.802], [6.48, 5.962, 2.483], [5.719, 6.384, 9.702], [5.322, 0.221, 5.997], [3.022, 7.138, 1.506], [0.218, 2.521, 7.681], [0.969, 2.246, 0.37], [1.2, 2.711, 3.939], [2.875, 9.972, 3.993], [5.314, 2.515, 3.543], [9.939, 4.911, 2.339], [8.617, 4.203, 9.076], [2.937, 7.53, 7.066]], "O": [[6.917, 9.209, 5.8], [5.337, 2.413, 5.753], [7.059, 5.9, 5.758], [5.634, 9.492, 10.323], [10.186, 6.502, 1.326], [1.203, 2.144, 5.913], [6.99, 2.382, 2.351], [1.622, 8.255, 0.43], [3.516, 9.081, 2.159], [3.461, 0.787, 5.306], [4.491, 4.608, 9.404], [0.072, 8.477, 9.101], [4.402, 7.022, 5.475], [8.226, 9.092, 9.491], [0.937, 0.168, 0.827], [0.814, 0.92, 8.989], [7.719, 0.537, 10.551], [1.576, 0.839, 3.28], [4.298, 7.22, 0.047], [4.24, 0.963, 2.722], [7.002, 7.282, 0.71], [9.357, 6.132, 9.272], [9.178, 1.314, 6.665], [4.499, 6.342, 2.745], [6.427, 0.387, 7.848], [8.932, 4.018, 0.67], [4.017, 1.272, 7.733], [9.902, 1.75, 3.829], [4.668, 6.843, 7.989], [2.887, 2.915, 10.534], [8.691, 10.233, 3.999], [4.474, 3.484, 1.997], [1.852, 6.381, 8.501], [5.591, 4.525, 4.136], [3.205, 10.44, 10.436], [2.091, 3.432, 7.749], [6.917, 4.422, 7.921], [2.638, 9.18, 8.428], [6.861, 3.091, 10.074], [6.393, 9.984, 2.063], [9.518, 6.817, 6.593], [7.795, 3.282, 5.316], [9.134, 9.287, 1.54], [7.142, 7.258, 8.222], [4.678, 9.168, 7.091], [10.054, 6.616, 4.122], [9.629, 4.123, 7.211], [2.208, 8.721, 5.495], [6.972, 7.691, 3.421], [2.065, 6.37, 3.227], [8.151, 5.089, 3.245], [10.488, 4.201, 4.317], [9.111, 9.51, 7.268], [3.085, 3.43, 4.369], [6.041, 5.034, 0.696], [9.058, 2.201, 9.044], [0.953, 8.973, 3.359], [0.461, 3.69, 9.592], [0.881, 3.451, 2.004], [5.098, 1.406, 0.189], [6.632, 0.914, 4.478], [4.944, 9.565, 4.36], [9.729, 1.609, 1.339], [2.033, 5.637, 0.439], [4.297, 4.52, 6.446], [1.986, 6.21, 5.712]], "Ta": [[6.174, 4.198, 6.183], [7.525, 9.121, 0.644], [4.951, 3.321, 0.221], [8.012, 2.226, 0.8], [4.62, 10.42, 1.257], [1.4, 9.793, 9.803], [9.033, 7.831, 8.064], [8.482, 1.423, 4.945]], "Ti": [[6.861, 9.372, 3.933], [1.05, 7.361, 4.425]]}}, "run_times": ["melt and quench on the learned potential PET-MAD-S 1.6 (with VASP's single points, to correct its pressure), 6 runs (97 to 104 atoms): 7,243 to 13,812 s each on 4 vCPUs (AMD EPYC).", "r²SCAN+rVV10 relaxation in VASP, 6 runs (97 to 104 atoms): 381 to 7,784 s each on 16 vCPUs (AMD EPYC, Intel Xeon).", "r²SCAN response to a field in VASP, 4 runs (97 to 104 atoms): 888 to 3,550 s each on 16 vCPUs (AMD EPYC, Intel Xeon).", "r²SCAN+rVV10 force constants in VASP, 4 runs (97 to 104 atoms): 687 to 1,186 s each on 16 vCPUs (AMD EPYC, Intel Xeon).", "r²SCAN+rVV10 elastic constants in VASP, 6 runs (97 to 104 atoms): 1,198 to 3,466 s each on 16 vCPUs (AMD EPYC, Intel Xeon).", "HSE06 levels in VASP, 4 runs (97 to 104 atoms): 235 to 416 s each on 16 vCPUs (AMD EPYC, Intel Xeon).", "r²SCAN optical spectrum in VASP, 4 runs (97 to 104 atoms): 751 to 966 s each on 16 vCPUs (AMD EPYC)."]}